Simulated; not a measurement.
{"molecule": "MgBr(NH2)", "what": "The cross section and rate for the ionisation of amidobromomagnesium by electrons, with its polarisability, in the gas", "formula": "H2BrMgN", "ligands": {"NH2": "amido"}, "about": "Each species is calculated as one molecule in vacuum, in its lowest form found. Molecules are chosen to fill series, and some have never been made.", "series": ["The ions of MBr(NH2), in the gas", "The ions of Mg(NH2)X, in the gas", "The ions of MgBrX, in the gas", "The ions of MgBr₂₋ₙ(NH2)ₙ, in the gas"], "method": {"structure": "The lowest form found of the neutral, a singlet, from starts that the learned potential OrbMol-v2 proposed. It was relaxed in ωB97X-D3(BJ), in PySCF.", "cross_section": "The binary-encounter-Bethe (BEB) model of Kim and Rudd (Phys. Rev. A 50, 3954), a formula with no fitted constant, on the binding and kinetic energies of Hartree–Fock orbitals from PySCF 2.15.1. Those are in def2-TZVP. The level with the largest share (100%) of the orbital that ωB97X-D3(BJ)'s ion lacks is moved to ωB97M-V's vertical ionisation energy, as is any that lies above that, and the others keep Hartree–Fock's energies, which are often too deep. The rates depend strongly on those levels, so they're rougher than the peak. It's the total over all the ions that a collision gives, but leaves out excitation followed by autoionisation. Orbitals of like energies are listed together. Atoms beyond Ne have that basis uncontracted, and SBKJC core potentials, after Huo and Kim (Chem. Phys. Lett. 319, 576). Ionisation from those cores is left out.", "on_G₀W₀'s_levels": "The same sum, on ωB97X-D3(BJ)'s orbitals in that basis, with their binding energies from PySCF's G₀W₀ (density-fitted, by analytic continuation), and with no level moved. Each estimates a band of the photoelectron spectrum, without spin–orbit coupling, though beyond about 20 eV a real band often breaks up into satellites. Levels that DFT puts deeper than 40 eV only keep DFT's energies, and are marked so. A level's make-up is Löwdin's, in the free atoms' orbitals.", "dipole_and_polarisability": "ωB97M-V without its VV10 term, in PySCF, with all electrons in x2c-TZVPPall and diffuse functions. The polarisability is the electronic part alone, from the dipole in small static fields."}, "checks_against_measurements": ["On 13 measured peak cross sections of main-group molecules (etchants, CO2 and halides of Si, Ga, Ge and Sn), BEB on Hartree–Fock's levels is off by a mean of 1.54 Å² (20.6%), and it misses the limits that were set beforehand (20% in values, 50% in their differences, and 85% of those with the right sign). Its mean signed error is -9.8%, and its largest is 3.71 Å². Its differences between related molecules are 38% off, and 10 of the 11 that are clearly not zero have the right sign. On those 13, BEB on G₀W₀'s levels is off by 22.7%, and misses the limits too. On 7 more (alcohols, oxides of nitrogen and C2H2), which are too few to judge, the two are off by 12.5% and 20.6%, or 16.1% and 19.5% with a rough value for SiMe4.", "The rates, and the cross sections away from the peak, aren't checked.", "On 240 measured photoelectron bands up to 20 eV, of 50 small closed-shell molecules with no metal (matched in order), G₀W₀ is off by a mean of 0.24 eV (1.6%) and at most 1.0 eV, which passes the limit of 3% that was set beforehand. On 58 measured first bands of closed shells, many with heavy atoms, G₀W₀ is off by a mean of 0.15 eV (1.3%) and at most 0.5 eV, which passes the limit of 3% that was set beforehand. Radicals' aren't checked.", "On 16 measured polarisabilities (of hydrides, halides, three metallocenes and OsO4), ωB97M-V is off by a mean of 0.31 Å³ (3.6%), which passes the limit of 6% that was set beforehand, as do its trends. It had no case like this one, so this counts as unchecked."], "vertical_ionisation_energy_eV": {"ωB97M-V": 9.21, "PBE0-D3(BJ)": 9.01, "r²SCAN-D4": 8.84, "B2GP-PLYP-D3(BJ)": 9.14, "CCSD(T)": 9.21}, "Hartree–Fock_orbitals_[binding_eV,kinetic_eV,electrons]": [[10.0, 36.7, 2, "moved to the ionisation energy"], [11.0, 16.8, 4], [12.0, 18.3, 2], [13.9, 34.5, 2], [16.4, 34.3, 2], [27.0, 13.0, 2], [29.1, 48.7, 2], [421.8, 601.9, 2]], "BEB_cross_section_Å²": {"10 eV": 0.115, "12 eV": 0.727, "15 eV": 2.38, "20 eV": 4.81, "30 eV": 7.57, "50 eV": 9.42, "70 eV": 9.52, "100 eV": 8.92, "200 eV": 6.71, "500 eV": 3.78, "1000 eV": 2.25}, "its_peak": {"eV": 62, "Å²": 9.57}, "BEB_rate_coefficient_for_Maxwellian_electrons_m³_per_s": {"kT = 2 eV": {"value": 3.9e-16, "with_the_methods'_highest_and_lowest_ionisation_energies": [3.9e-16, 4.5e-16]}, "kT = 3 eV": {"value": 3e-15, "with_the_methods'_highest_and_lowest_ionisation_energies": [3e-15, 3.2e-15]}, "kT = 5 eV": {"value": 1.7e-14, "with_the_methods'_highest_and_lowest_ionisation_energies": [1.7e-14, 1.8e-14]}, "kT = 10 eV": {"value": 8e-14, "with_the_methods'_highest_and_lowest_ionisation_energies": [8e-14, 8.2e-14]}}, "on_G₀W₀'s_levels": {"G₀W₀_levels_[binding_eV,kinetic_eV,electrons,make-up]": [[9.3, 37.5, 2, "97% N 2p"], [10.6, 16.9, 4, "98% Br 4p"], [11.7, 20.7, 2, "80% Br 4p"], [13.0, 32.8, 2, "67% N 2p"], [15.7, 35.1, 2, "65% N 2p, 33% H 1s"], [23.2, 13.3, 2, "95% Br 4s"], [25.4, 49.5, 2, "63% N 2s, 31% H 1s"], [390.6, 601.5, 2, "100% N 1s", "DFT's"]], "BEB_cross_section_Å²": {"10 eV": 0.102, "12 eV": 0.867, "15 eV": 2.65, "20 eV": 5.19, "30 eV": 8.14, "50 eV": 10.0, "70 eV": 10.1, "100 eV": 9.44, "200 eV": 7.08, "500 eV": 3.97, "1000 eV": 2.36}, "its_peak": {"eV": 60, "Å²": 10.2}, "BEB_rate_coefficient_for_Maxwellian_electrons_m³_per_s": {"kT = 2 eV": 4.4e-16, "kT = 3 eV": 3.3e-15, "kT = 5 eV": 1.9e-14, "kT = 10 eV": 8.6e-14}, "agreement": "Its first level, at 9.28 eV, is 1% above ωB97M-V's vertical ionisation energy without its spin–orbit shift. Its peak is 6% above that on Hartree–Fock's levels, and its rate at kT = 3 eV is 10% above theirs."}, "in_ωB97M-V": {"dipole_moment_D": 2.08, "mean_polarisability_Å³": 8.22}, "atoms_in_ωB97X-D3(BJ)_Å": "Mg 0.000 0.000 0.000; Br -0.729 0.510 -2.150; N 0.588 -0.413 1.735; H 0.220 -1.137 2.334; H 1.329 0.049 2.241", "run_times": ["ωB97X-D3(BJ) relaxations of a neutral species, with its vibrations, and its single points in four functionals and with spin–orbit coupling, and its ions at that structure, its Hartree–Fock orbitals and its dipole in small fields, in PySCF (5 atoms): 203 s on 4 vCPUs (AMD EPYC).", "ωB97X-D3(BJ) single points of a neutral and its cation, with the neutral's Hartree–Fock orbitals and G0W0 levels, in PySCF (5 atoms): 26 s on 4 vCPUs (AMD EPYC)."]}